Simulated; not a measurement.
{"formula": "SrSc2S4", "space_group": "Pnma", "property": "point defect", "of": {"defect": "Li on Sr's site"}, "method": {"name": "DD-RSH-CAM supercell at one k-point, with the atoms held where r²SCAN left them after a search in PBEsol, and corrected for its size", "program": "VASP 6.6.1, with our DFT code for the band gap and the permittivities, and pydefect 0.10.1 for the correction", "known_error": "Four deep acceptors' levels were 0.4 to 1.2 eV deeper than measured."}, "notes": ["Charges from +1 to −1 were calculated, in a supercell of 84 atoms whose images lie 11.4 Å apart. There, at one mean-value k-point, away from Γ, VASP relaxed eleven defect structures with PBEsol, and then, with r²SCAN, the best at each charge that the defect held. A relaxation stops, often at its first step in the second functional, once it is predicted to gain under 4 meV more in the first or 8 meV in the second, and that gain is counted. One that runs out of steps may have up to 50 meV left. The size correction (after Kumagai and Oba) uses a static permittivity of 15.1 to 18.8 by axis.", "This Li has no valence electron left to give once the defect's charge is −1, so at +1 the further holes are on the host's atoms. Only the nearest neighbours are listed, so longer bonds may be left out.", "The remaining notes are on the crystal's structure and ground state.", "The gap in r²SCAN is typically 20 to 30% too narrow, by our tests."], "caution": "Some of these results are doubtful; see the notes after them.", "structure": {"cell": {"a": 11.692, "b": 3.793, "c": 13.707}, "sites": [["Sr", "4c", 0.2392, 0.25, 0.1661], ["Sc", "4c", 0.0598, 0.25, 0.3903], ["Sc", "4c", 0.0811, 0.25, 0.9014], ["S", "4c", 0.0863, 0.25, 0.5747], ["S", "4c", 0.2964, 0.25, 0.8398], ["S", "4c", 0.3777, 0.25, 0.5269], ["S", "4c", 0.4721, 0.25, 0.2844]], "relaxed_in": "r²SCAN", "starting_structure": "a measured one from the Crystallography Open Database"}, "values": {"host_band_gap_eV": 2.76, "stable_charges": [1, -1], "further_charges_may_be_stable": true, "transition_levels": [{"charges": "+1/-1", "above_valence_band_eV": 0.25, "below_conduction_band_eV": 2.51}]}, "ground_state": {"method": "r²SCAN", "program": "our DFT code", "energy_above_hull_meV_per_atom": 0, "magnetic_order": "none"}, "notes_on_the_results": {"notes": ["VASP then ran DD-RSH-CAM on three of the defect's structures and on the perfect cell, with the atoms held. Those are the states that were stable in r²SCAN or might become so, and the hybrid hasn't tested any other charge. The valence-band top is the perfect cell's highest level, moved by r²SCAN's step from its k-point to the true top, and the gap of 2.8 eV is DD-RSH-CAM's by our DFT code. DD-RSH-CAM's share of exact exchange falls from 100% at short range to 16% at long range, which is the inverse of the crystal's electronic permittivity, and is half way between at 0.4 Å.", "As the Fermi level rises through the gap, the defect's charge goes from +1 to −1. (+1/−1) lies 0.25 eV above the valence-band top and 2.51 eV below the conduction-band bottom. It takes more than one electron at once, but there the charge 0 lies 0.08 eV higher, so near that a negative U isn't shown.", "Counting from the valence-band top, the study from r²SCAN's energies, in HSE06's gap of 2.3 eV, has (0/−1) at 0.10 eV. That puts (0/−1) 2.24 eV below HSE06's conduction-band bottom. That study's energy at a charge of 0 isn't plain r²SCAN's, whose self-interaction tends to spread a carrier. The trapped hole's energy is taken from its orbital, as calculated in the same structure without that carrier.", "At a charge of −1, it has 5 S at 2.53 to 2.78 Å and 1 Sc at 3.07 Å, where Sr had 8 S at 3.02 to 3.19 Å (of which 4 S are now 4.09 to 4.60 Å away), and lies 1.7 Å off the site. At a charge of +1, it has 7 S at 2.47 to 3.09 Å, where Sr had 8 S at 3.02 to 3.19 Å (of which 1 S is now 3.92 Å away), and lies 0.8 Å off the site, and 2 S atoms have moved 0.9 to 1.0 Å towards the defect's site, and two S have formed a bond of 2.10 Å.", "No starting structure put a second hole into the first one's distortion, so a state with two may lie lower than any here, which would deepen its level or add one."]}, "run_times": {"this_property": ["Our DFT code, r²SCAN DFPT permittivity and Born charges with their ground state (28 atoms, 24 k-points, further k-points of its own for the field's response): 60 s on 16 vCPUs (AMD EPYC).", "Our DFT code, RPA@r²SCAN dielectric matrix at one q-point with its ground state (28 atoms, 2 k-points, 2,536 empty bands, 100 eV screening cutoff): 2.9 min on 16 vCPUs (AMD EPYC).", "Our DFT code, DD-RSH-CAM single point (28 atoms, 24 k-points): 1.9 min on 32 vCPUs (AMD EPYC).", "Our DFT code, DD-RSH-CAM's screened stand-in single point with band energies (28 atoms, 24 k-points, bands at 2 k-points): 4.8 min on 32 vCPUs (AMD EPYC).", "Our DFT code, r²SCAN single point (28 atoms, 20 k-points): 49 s on 4 vCPUs (Intel Xeon Platinum 8259CL).", "Our DFT code, HSE06 single point with band energies (28 atoms, 24 k-points, bands at 2 k-points): 4.1 min on 32 vCPUs (AMD EPYC).", "Our DFT code, r²SCAN single point with band energies (28 atoms, 48 k-points, bands at 4 k-points): 11 s on 16 vCPUs (AMD EPYC).", "Our DFT code, r²SCAN DFPT Γ-point phonons, permittivity and Born charges with their ground state (28 atoms, 24 k-points, further k-points of its own for the field's response): 2.6 min on 16 vCPUs (AMD EPYC).", "pydefect, finite-size charge corrections, 25 runs: 2 to 3 s each on 4 vCPUs (AMD EPYC), summing to 62 s.", "Its runs, timed or not, include those on the perfect crystal, and the semilocal search for the defect's structures."]}}